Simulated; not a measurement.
{"formula": "YbS", "space_group": "Fm-3m", "property": "the optical frequencies, with the atoms that move in each", "method": {"name": "lattice dynamics at Γ, starting from the crystal as relaxed in PBEsol", "program": "our DFT code", "run_in": "PBEsol", "as_run": ["Our DFT code calculated the vibrations at Γ by perturbation theory in PBEsol, for the relaxed crystal."], "in_general": "The harmonic frequencies at the zone centre of the primitive cell are calculated in the ground state's own method and magnetic order, for a metal or an insulator. They leave out the longitudinal shift, anharmonicity and the rest of the zone, so they can't show that a crystal is stable. Against 15 or more crystals' measurements, r²SCAN's and HSE06's highest frequency was typically 2 or 3% off, more if soft. Our DFT code gives the force constants, or VASP the forces on displaced atoms, from which our own scripts take them. The scripts impose the crystal's symmetry and the acoustic sum rule, and find the modes."}, "notes": ["Our DFT code calculated the vibrations at Γ by perturbation theory in PBEsol, for the relaxed crystal."], "structure": {"cell": {"a": 5.465}, "sites": [["Yb", "4a", 0, 0, 0], ["S", "4b", 0.5, 0.5, 0.5]], "relaxed_in": "PBEsol", "starting_structure": "a measured one from the Crystallography Open Database"}, "values": {"lowest_optical_vibration_at_Γ_in_cm⁻¹": 241, "highest_vibration_at_Γ_without_the_longitudinal_shift_in_cm⁻¹": 241}, "notes_on_the_results": {"notes": ["Optical vibrations at Γ in cm⁻¹: 241 (×3). Its kinetic energy is 84% S and 16% Yb.", "Each element's frequency in cm⁻¹, if one of its atoms moved in every primitive cell, all in step, with the other atoms held, as a root mean square over sites and directions: Yb 95 and S 221. That leaves out the forces between an atom and its own copies, the nearest 3.9 Å away, so an atom that moved alone could be far faster. The root mean square of all the frequencies at Γ, with the three acoustic ones as zero, is 170 cm⁻¹."]}, "run_times": {"this_calculation": ["Our DFT code, PBEsol DFPT Γ-point phonons with their ground state (2 atoms, 17×17×17 k-mesh): 24 s on 4 vCPUs (Intel Xeon)."]}}